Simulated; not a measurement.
{"formula": "Co2F5", "space_group": "Cc", "property": "magnetic ordering temperature, exchange couplings and magnons", "method": {"name": "r²SCAN+U (U = 2.3 eV on Co) fit to collinear orders' energies, with a classical Monte Carlo", "program": "The DFT code and UppASD 6.0.2", "known_error": "On oxides and fluorides with a U it was mostly too low, and came within a quarter of the measured ordering temperature for 7 of 9 in our first test but only 1 of 11 in a second, where it gave 0.1 to 2 times the measured one, and it was far too high for a ferromagnetic iodide."}, "notes": ["These values belong to the calculated collinear order, which may well not be the real one, and another order would have others.", "The couplings are from the energies of collinear orders, with the relaxed crystal held. 21 runs were made, in cells of up to 56 atoms. The k-meshes have 27 to 36 points.", "The Curie–Weiss temperature is much rougher than an ordering temperature, and can have the wrong sign where couplings compete.", "A coupling's neighbours are the number of such pairs that an atom of its first site has, on average.", "With a U the couplings and magnons may still be too strong. Classical spins order too low, which can hide that in the temperature.", "An element's sites are numbered as they come in the structure.", "The remaining notes are on the crystal's structure and ground state.", "In our tests on five chlorides and bromides, the gap in r²SCAN with a U was up to 1.5 eV too narrow. We have tested no fluoride, whose gap may be several eV too narrow.", "r²SCAN+U can choose the wrong magnetic order, or give one to a crystal that really has none.", "With a U, an order of the d orbitals can distort a crystal far more than it really does."], "values": {"neel_temperature_K": 46, "mean_field_temperature_K": 98, "curie_weiss_temperature_K": -134, "model_keeps_the_order": null, "magnon_bandwidth_meV": null, "mean_spins_with_what_they_induce_μB": {"Co2": 4.0, "Co1": 3.0}, "chief_couplings": [{"pair": "Co2–Co1", "distance_Å": 3.12, "neighbours": 0.5, "spins": "parallel", "J_meV": -5.8}, {"pair": "Co2–Co1", "distance_Å": 3.12, "neighbours": 0.5, "spins": "parallel", "J_meV": -5.2}, {"pair": "Co2–Co1", "distance_Å": 3.12, "neighbours": 0.5, "spins": "parallel", "J_meV": 1.4}, {"pair": "Co2–Co1", "distance_Å": 3.5, "neighbours": 0.5, "spins": "opposed", "J_meV": -11.8}, {"pair": "Co2–Co1", "distance_Å": 3.5, "neighbours": 0.5, "spins": "opposed", "J_meV": -11.6}, {"pair": "Co2–Co1", "distance_Å": 3.68, "neighbours": 0.5, "spins": "opposed", "J_meV": -5.8}, {"pair": "Co2–Co1", "distance_Å": 3.68, "neighbours": 0.5, "spins": "opposed", "J_meV": -5.5}, {"pair": "Co2–Co1", "distance_Å": 3.68, "neighbours": 0.5, "spins": "opposed", "J_meV": -4.7}, {"pair": "Co2–Co1", "distance_Å": 3.68, "neighbours": 0.5, "spins": "opposed", "J_meV": -4.3}, {"pair": "Co2–Co2", "distance_Å": 3.68, "neighbours": 1, "spins": "opposed", "J_meV": -7.0}, {"pair": "Co2–Co2", "distance_Å": 3.68, "neighbours": 1, "spins": "opposed", "J_meV": -6.6}, {"pair": "Co1–Co1", "distance_Å": 3.68, "neighbours": 1, "spins": "opposed", "J_meV": -0.8}]}, "structure": {"cell": {"a": 4.821, "b": 9.83, "c": 7.295, "beta": 109.26}, "sites": [["Co", "4a", 0, 0.0231, 0], ["Co", "4a", 0.1394, 0.2735, 0.7813], ["F", "4a", 0.1175, 0.4146, 0.9377], ["F", "4a", 0.2308, 0.1314, 0.6499], ["F", "4a", 0.3311, 0.3265, 0.325], ["F", "4a", 0.3661, 0.1584, 0.0325], ["F", "4a", 0.4572, 0.3987, 0.7482]], "relaxed_in": "r²SCAN+U (U = 2.3 eV on Co)", "starting_structure": "a calculated one from the Open Quantum Materials Database"}, "ground_state": {"method": "r²SCAN+U", "program": "dft", "energy_above_hull_meV_per_atom": 65, "magnetic_order": "antiferromagnetic"}, "notes_on_the_results": {"notes": ["They are fitted to E = −Σ J e·e over pairs of unit vectors, so a positive J favours parallel spins. There are 16 couplings, out to 4.6 Å, which take in those of longer bonds. Of the couplings, 4 are too small to tell from none, and taken as none. The fit has no separate term for 2 bonds within that reach, the shortest at 4.63 Å, so their couplings are either missing or taken in by others. The fit misses the energies by 0.20 meV per spin, where those energies span 29 meV per spin.", "All of one atom's couplings add up to: Co2 +30.7, Co1 +17.9 meV. In such a sum each counts as positive where it favours this order. In the model, parallel spins lie 29 meV per spin above this order, with the structure held.", "Cooled in UppASD, the model ends in a spiral or canted state, 0.07 meV per spin below this order. That gain is 0.6% of the cooled state's energy. In that state the Co2–Co1 pairs at 3.12 Å that are parallel in this order have a mean cosine of +0.62, and the Co2–Co2 pairs at 3.68 Å that are opposed in this order have a mean cosine of −0.80. The gain is under twice what the fit misses its own energies by, so it doesn't show which state is really lower.", "In a classical Monte Carlo (UppASD) the cooled state orders at 46 K, against 98 K in mean field. That state isn't the collinear order that was calculated, but is nearly level with it and has no net moment either, so its temperatures are taken for the crystal's.", "With the same couplings, quantum spins that all had one S would have mean-field and Curie–Weiss temperatures (S + 1)/S times as large as these classical ones. But the model's moments differ in size, and if the real spins do too, no such factor holds.", "The remaining notes are on the crystal's structure and ground state.", "The crystal's relaxation began in space group Fdd2 with 14 atoms in the primitive cell, and didn't keep that symmetry.", "Against the structure on which the magnetic orders were first compared, the lowest one's relaxation shifts atoms by up to 0.10 Å."]}, "run_times": {"this_property": ["r²SCAN+U single point, 21 runs (spin-polarised): from 18 s (28 atoms, 36 k-points) to 2.1 min (56 atoms, 3×3×3 k-mesh) on 16 vCPUs (AMD EPYC), summing to 19 min.", "UppASD, classical Heisenberg Monte Carlo temperature scan with the model's ground state (8 spins and 24 couplings per cell, supercells of some thousands of spins): 78 s on 16 vCPUs (AMD EPYC).", "Together these used 5.3 vCPU-hours."]}}